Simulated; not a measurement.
{"formula": "BaGa4Se7", "space_group": "Pc", "property": "the band gap in LAK, TASK, mTASK or HLE17, semilocal stand-ins for a hybrid", "method": {"name": "a meta-GGA made for gaps, starting from the crystal as relaxed in r²SCAN+rVV10", "program": "VASP 6.6.1", "settings": {"functional": "TASK"}, "run_in": "TASK", "in_general": "Each meta-GGA is self-consistent on the ground state's structure and magnetic order, without spin–orbit coupling. Against measured gaps, our mean signed errors for s–p semiconductors and for insulators over 4.5 eV were: TASK +0.1 and −0.5 eV, mTASK +0.4 and +0.5, LAK −0.2 and −2.4, HLE17 −0.3 and −1.7, and r²SCAN −0.6 and −2.5. All were low for oxides with empty d shells, and TASK averaged −0.7 in oxides and fluorides. VASP gives the levels, and our own scripts find the band edges. Any check in GPAW calls Libxc through a wrapper of our own for LAK and HLE17, and makes some of its PAW files afresh."}, "structure": {"cell": {"a": 7.648, "b": 6.523, "c": 14.711, "beta": 121.09}, "sites": [["Ba", "2a", 0, 0.1457, 0], ["Ga", "2a", 0.0737, 0.3431, 0.3194], ["Ga", "2a", 0.3287, 0.1359, 0.8219], ["Ga", "2a", 0.558, 0.3351, 0.3059], ["Ga", "2a", 0.5669, 0.4896, 0.0471], ["Se", "2a", 0.2387, 0.3928, 0.5048], ["Se", "2a", 0.2366, 0.481, 0.7373], ["Se", "2a", 0.4673, 0.0097, 0.2231], ["Se", "2a", 0.5622, 0.1339, 0.0082], ["Se", "2a", 0.7492, 0.4696, 0.7429], ["Se", "2a", 0.7826, 0.3514, 0.4929], ["Se", "2a", 0.9968, 0.0041, 0.7672]], "relaxed_in": "r²SCAN+rVV10", "starting_structure": "a measured one from the Crystallography Open Database"}, "values": {"band_gap_in_TASK_in_eV": 2.84, "excess_of_the_least_direct_gap_over_the_band_gap_in_TASK_in_eV": 0}, "notes_on_the_results": {"notes": ["Band gap in TASK, by VASP, on the structure that r²SCAN+rVV10 gave: 2.84 eV, direct, at Γ.", "Band gap in r²SCAN+rVV10 itself, by our DFT code in the ground state: 2.12 eV, direct, at Γ."]}, "run_times": {"this_calculation": ["VASP, TASK ground state and band-edge search (24 atoms, 18 k-points): 22 min on 16 vCPUs (AMD EPYC)."]}}